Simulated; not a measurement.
{"formula": "Rb3Sr2PtO6", "space_group": "C2/m", "property": "magnetic ground state among collinear orders", "method": {"name": "r²SCAN", "program": "dft", "known_error": "On insulators without a U in our tests, it told rightly whether a magnet has a net moment or is an antiferromagnet in 124 of 135, missed measured ordered moments by 0.4 μB on average, and gave an order to 9 of 22 that really have none. Its competing phases and elements may have used any of our builds. Put on one zero, their energies agreed within 0.13 meV per atom in nine of ten, but about one magnetic run in fifty ended in another state."}, "notes": ["The moments are spins alone, and a site's is that within a sphere whose radius is about 0.4 of its atom's shortest bond.", "A label such as O2 counts that element's sites, in the structure's order.", "The values with spin–orbit coupling rest on a further run, with no atom moved and the spins started along c. All the others leave it out.", "The magnetic orders were compared without spin–orbit coupling, which is strong on Pt, and can change which is lowest."], "caution": "Some of these results are doubtful; see the notes after them.", "structure": {"cell": {"a": 6.147, "b": 10.549, "c": 6.719, "beta": 108.33}, "sites": [["Rb", "2a", 0, 0, 0], ["Rb", "4g", 0, 0.3332, 0], ["Sr", "4h", 0, 0.1663, 0.5], ["Pt", "2d", 0, 0.5, 0.5], ["O", "4i", 0.2793, 0, 0.6836], ["O", "8j", 0.1981, 0.3625, 0.6792]], "relaxed_in": "r²SCAN", "starting_structure": "a calculated one from the Alexandria database"}, "values": {"magnetic_order": "antiferromagnetic", "kind_of_order_is_decided_in_this_method": true, "net_moment_μB_per_formula_unit": 0.0, "site_moments_μB": {"Pt": [0.35, -0.35], "O2": [0.11, -0.11]}, "with_spin_orbit": {"sizes_of_spin_moments_μB": {"Pt": 0.16}}, "without_it_on_the_same_k_points": {"sizes_of_spin_moments_μB": {"Pt": 0.35}}, "list_of_orders": [{"order": "the ground state's order (spins opposed in none of the Pt–Pt pairs at 6.11 Å and all at 6.71 Å)", "energy_meV_per_magnetic_atom": -2.8}, {"order": "parallel spins", "energy_meV_per_magnetic_atom": 0}, {"order": "spins opposed in half of the Pt–Pt pairs at 6.11 Å and none at 6.71 Å", "energy_meV_per_magnetic_atom": 0.5}, {"order": "spins opposed in all of the Pt–Pt pairs at 6.11 Å and all at 6.71 Å", "energy_meV_per_magnetic_atom": 3.7}]}, "ground_state": {"method": "r²SCAN", "program": "dft", "energy_above_hull_meV_per_atom": 62}, "notes_on_the_results": {"notes": ["By their coarse meshes of k-points, the list's energies can be several meV off.", "Spins are parallel out to 6.15 Å, and opposed in all of the Pt–Pt pairs at 6.72 Å and in all at 7.55 Å. The spins form alternating (001) layers, 6.4 Å apart. With its spins parallel, the net moment is 1.00 μB per formula unit, which counts the spin outside the spheres too.", "This is the lowest state found from seven collinear starts. The list's distances and energies, per Pt, are from rougher runs with fewer k-points, on the structure relaxed from parallel spins. With the two compared states relaxed and with the full k-points, this state lies 5.7 meV per Pt below parallel spins. The list leaves out further states, from +6.8 up.", "Without a U, the gap in r²SCAN of a compound with moments on an open d shell can be several times too narrow."]}}